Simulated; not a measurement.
{"formula": "MoPt2Cu", "space_group": "P4/mmm", "property": "orbital make-up of the electronic states", "method": {"name": "r²SCAN, with Löwdin's projections of the states", "program": "our DFT code", "known_error": "In our tests on 61 crystals, our DFT code and VASP agreed within 0.05 eV on a centre and 1 point on a share nine times in ten, but another choice of orbitals often changes a share by 10 to 60% of itself, and typically moves a centre by 0.1 eV, or by 0.3 for an early metal's d and 0.7 for a metal's p."}, "notes": ["Our DFT code projects the states on free atoms' orbitals, made orthogonal by Löwdin's method, and our own script averages over energy, so counts and shares are approximate.", "A shell's centre is the mean energy of the middle 80% of its filled states, over all its element's atoms, and its marks are the means around their 10% and 90% points. Its count includes its share of the bonds, so a formally empty shell has one too.", "Energies are from the Fermi level, and states are counted down to −12 eV, or −17 for Mo 4d. A shell may have gaps between its marks, so its centre is a mean and needn't be a level. Weight in a distant band can pull a mark far out, and the centre too.", "Densities of states are of both spins, and are converged to about 5%, except beside narrow peaks and in dips. Those at the Fermi level are averaged over about 0.1 eV, so beside a steep edge they take in its tail.", "The rest of the states lies in shells that aren't named, such as most elements' outer s, or in no orbital, as between the atoms. Most metals' empty p shells aren't projected on, so their neighbours' counts and shares take in part of that weight.", "These states are calculated without spin–orbit coupling, which would split Pt 5d."], "values": {"filled_shells": {"Mo 4d": {"electrons_per_atom": 5.1, "centre_eV": -3.07, "lower_mark_eV": -6.1, "upper_mark_eV": -0.5}, "Pt 5d": {"electrons_per_atom": 8.9, "centre_eV": -3.94, "lower_mark_eV": -6.1, "upper_mark_eV": -1.3}, "Cu 3d": {"electrons_per_atom": 9.7, "centre_eV": -2.4, "lower_mark_eV": -4.3, "upper_mark_eV": -1.2}}, "states_at_the_fermi_level_per_eV_per_atom": 0.52, "mean_states_per_eV_per_atom_in_ranges_from_the_fermi_level": {"−1.5 to 0 eV": 0.96, "−0.3 to 0 eV": 0.61, "0 to 0.3 eV": 0.44, "0 to 1.5 eV": 0.56}, "shares_at_the_fermi_level_percent": {"Mo 4d": 43, "Pt 5d": 40, "Cu 3d": 8, "the rest": 10}, "states_at_the_fermi_level_per_eV_per_atom_of_its_element": {"Mo 4d": 0.9, "Pt 5d": 0.42, "Cu 3d": 0.16}}, "structure": {"cell": {"a": 2.761, "c": 7.495}, "sites": [["Mo", "1a", 0, 0, 0], ["Pt", "2h", 0.5, 0.5, 0.257], ["Cu", "1b", 0, 0, 0.5]], "relaxed_in": "r²SCAN", "starting_structure": "a calculated one from the Alexandria database"}, "ground_state": {"method": "r²SCAN", "program": "our DFT code", "energy_above_hull_meV_per_atom": 0, "magnetic_order": "none"}, "notes_on_the_results": {"notes": ["Within 1.5 eV of the Fermi level the density of states, per eV and atom and averaged over about 0.1 eV, is highest (1.56) at −1.35 eV. Within 1.5 eV of the Fermi level it is lowest (0.40) at +0.35 eV."]}, "run_times": {"this_property": ["Our DFT code, r²SCAN single point with density of states (4 atoms, 845 k-points, 5,184-point k-mesh for the density of states): 24 s on 4 vCPUs (AMD EPYC)."]}}